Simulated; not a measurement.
{"formula": "Na2CdPtO4", "space_group": "P2/m", "property": "orbital make-up of the electronic states", "method": {"name": "r²SCAN, with Löwdin's projections of the states", "program": "our DFT code", "known_error": "In our tests on 61 crystals, our DFT code and VASP agreed within 0.05 eV on a centre and 1 point on a share nine times in ten, but another choice of orbitals often changes a share by 10 to 60% of itself, and typically moves a centre by 0.1 eV, or by 0.3 for an early metal's d and 0.7 for a metal's p."}, "notes": ["Our DFT code projects the states on free atoms' orbitals, made orthogonal by Löwdin's method, and our own script averages over energy, so counts and shares are approximate.", "A shell's centre is the mean energy of the middle 80% of its filled states, over all its element's atoms, and its marks are the means around their 10% and 90% points. Its count includes its share of the bonds, so a formally empty shell has one too.", "What a shell has below the lowest energy that is counted, as in the 2s bands of N, O and F, is left out, so its count can be short.", "In our tests against measurement (in arXiv:1505.05245 and arXiv:2007.11150), r²SCAN put the d states of Zn and Cd 1.6 to 3.2 eV too high.", "Energies are from the valence-band top, and states are counted down to −12 eV, or −17 for Cd 4d. A shell may have gaps between its marks, so its centre is a mean and needn't be a level. Weight in a distant band can pull a mark far out, and the centre too.", "The shares of the highest filled and the lowest empty state are means over any states that are degenerate with them. Those within 0.3 eV can differ, since a flatter band nearby can outweigh that state.", "The rest of the states lies in shells that aren't named, such as most elements' outer s, or in no orbital, as between the atoms. At the lowest empty state it is so large that the named shells are a poor description. Most metals' empty p shells aren't projected on, so their neighbours' counts and shares take in part of that weight.", "These states are calculated without spin–orbit coupling, which would split Pt 5d.", "The remaining notes are on the crystal's structure and ground state.", "The gap of an oxide of Zn, Cd, In or tetravalent Sn in r²SCAN is often half the real one."], "values": {"filled_shells": {"Cd 4d": {"electrons_per_atom": 9.9, "centre_eV": -7.28, "lower_mark_eV": -7.7, "upper_mark_eV": -5.1}, "Pt 5d": {"electrons_per_atom": 7.7, "centre_eV": -4.1, "lower_mark_eV": -7.0, "upper_mark_eV": -1.0}, "O 2p": {"electrons_per_atom": 5.1, "centre_eV": -3.49, "lower_mark_eV": -6.7, "upper_mark_eV": -1.1}}, "shares_within_0.3_eV_of_the_valence_band_top_percent": {"O 2p": 76, "Pt 5d": 16, "Cd 4d": 7, "the rest": 2}, "shares_within_0.3_eV_of_the_conduction_band_bottom_percent": {"Pt 5d": 50, "O 2p": 34, "the rest": 16}, "shares_of_the_highest_filled_state_percent": {"O 2p": 77, "Pt 5d": 16, "Cd 4d": 7, "the rest": 1}, "shares_of_the_lowest_empty_state_percent": {"Pt 5d": 42, "O 2p": 17, "the rest": 41}}, "structure": {"cell": {"a": 5.622, "b": 3.185, "c": 5.725, "beta": 110.38}, "sites": [["Na", "1a", 0, 0, 0], ["Na", "1f", 0, 0.5, 0.5], ["Cd", "1e", 0.5, 0.5, 0], ["Pt", "1g", 0.5, 0, 0.5], ["O", "2m", 0.2862, 0, 0.728], ["O", "2n", 0.2948, 0.5, 0.2988]], "relaxed_in": "r²SCAN", "starting_structure": "a calculated one from the Alexandria database"}, "ground_state": {"method": "r²SCAN", "program": "our DFT code", "energy_above_hull_meV_per_atom": 43, "magnetic_order": "none"}, "run_times": {"this_property": ["Our DFT code, r²SCAN single point with density of states (8 atoms, 200 k-points, 2,057-point k-mesh for the density of states): 7 s on 16 vCPUs (AMD EPYC)."]}}